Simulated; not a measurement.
{"formula": "CaY2Ag3In3", "space_group": "Amm2", "property": "orbital make-up of the electronic states", "method": {"name": "r²SCAN, with Löwdin's projections of the states", "program": "our DFT code", "known_error": "In our tests on 61 crystals, our DFT code and VASP agreed within 0.05 eV on a centre and 1 point on a share nine times in ten, but another choice of orbitals often changes a share by 10 to 60% of itself, and typically moves a centre by 0.1 eV, or by 0.3 for an early metal's d and 0.7 for a metal's p."}, "notes": ["Our DFT code projects the states on free atoms' orbitals, made orthogonal by Löwdin's method, and our own script averages over energy, so counts and shares are approximate.", "A shell's centre is the mean energy of the middle 80% of its filled states, over all its element's atoms, and its marks are the means around their 10% and 90% points. Its count includes its share of the bonds, so a formally empty shell has one too.", "Energies are from the Fermi level, and states are counted down to −12 eV, or −17 for Y 4d, In 5s and In 5p. A shell may have gaps between its marks, so its centre is a mean and needn't be a level. Weight in a distant band can pull a mark far out, and the centre too.", "Densities of states are of both spins, and are converged to about 5%, except beside narrow peaks and in dips. Those at the Fermi level are averaged over about 0.1 eV, so beside a steep edge they take in its tail.", "The rest of the states lies in shells that aren't named, such as most elements' outer s, or in no orbital, as between the atoms. Most metals' empty p shells aren't projected on, so their neighbours' counts and shares take in part of that weight.", "The empty d shell of Ca is projected on for the shares, and not for the counts.", "The d shells of Ca and Y are wide enough to take in part of the neighbours' states, so their weight in the filled states and at the Fermi level can be too high.", "These states are calculated without spin–orbit coupling, which would split In 5p."], "values": {"filled_shells": {"Y 4d": {"electrons_per_atom": 2.1, "centre_eV": -2.01, "lower_mark_eV": -5.8, "upper_mark_eV": -0.2}, "Ag 4d": {"electrons_per_atom": 9.7, "centre_eV": -5.3, "lower_mark_eV": -5.8, "upper_mark_eV": -4.8}, "In 5s": {"electrons_per_atom": 1.3, "centre_eV": -5.65, "lower_mark_eV": -7.5, "upper_mark_eV": -2.1}, "In 5p": {"electrons_per_atom": 2.6, "centre_eV": -2.2, "lower_mark_eV": -5.6, "upper_mark_eV": -0.4}}, "states_at_the_fermi_level_per_eV_per_atom": 0.48, "mean_states_per_eV_per_atom_in_ranges_from_the_fermi_level": {"−1.5 to 0 eV": 0.52, "−0.3 to 0 eV": 0.63, "0 to 0.3 eV": 0.38, "0 to 1.5 eV": 0.45}, "shares_at_the_fermi_level_percent": {"Y 4d": 37, "In 5p": 31, "Ca 3d": 10, "Ag 4d": 3, "In 5s": 3, "the rest": 16}, "states_at_the_fermi_level_per_eV_per_atom_of_its_element": {"Ca 3d": 0.44, "Y 4d": 0.82, "Ag 4d": 0.046, "In 5s": 0.037, "In 5p": 0.44}}, "structure": {"cell": {"a": 3.84, "b": 13.769, "c": 7.962}, "sites": [["Ca", "2a", 0, 0, 0], ["Y", "4d", 0, 0.2003, 0.3996], ["Ag", "2a", 0, 0, 0.6006], ["Ag", "4e", 0.5, 0.1677, 0.1016], ["In", "2b", 0.5, 0, 0.3355], ["In", "4e", 0.5, 0.1342, 0.7332]], "relaxed_in": "r²SCAN", "starting_structure": "a calculated one from the Open Quantum Materials Database"}, "ground_state": {"method": "r²SCAN", "program": "our DFT code", "energy_above_hull_meV_per_atom": 10, "magnetic_order": "none"}, "notes_on_the_results": {"notes": ["Within 1.5 eV of the Fermi level the density of states, per eV and atom and averaged over about 0.1 eV, is highest (0.65) at −0.15 eV. It stays above half of that from −1.93 to +0.28 eV, which reaches beyond those 1.5 eV. Within 1.5 eV of the Fermi level it is lowest (0.31) at +0.35 eV."]}, "run_times": {"this_property": ["Our DFT code, r²SCAN single point with density of states, 2 runs (9 atoms, 225 k-points, 1,700-point k-mesh for the density of states): 44 to 50 s each on 16 vCPUs (AMD EPYC).", "Of these, the runs added for the analysis of the shells (methods run: r²SCAN) used 12 vCPU-minutes.", "Of these, the runs added for the analysis of the Fermi level (methods run: r²SCAN) used 13 vCPU-minutes.", "A calculation may also rest on runs that weren't added for it."]}}